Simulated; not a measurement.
{"formula": "Sr2Ag3InGe4", "space_group": "P-4m2", "property": "optical response and colour of a metal", "method": {"name": "r²SCAN", "program": "dft", "known_error": "In our tests on 21 metals, its reflectance near 633 nm missed the measured one by 4 percentage points in the median, but by 19 to 28 in copper, TiN and AuAl₂, and in an earlier test by 38 in VN."}, "notes": ["The spectrum is that of independent particles, without local fields or spin–orbit coupling. The free electrons' damping isn't calculated, but taken as 0.1 eV. The transitions between bands are smeared by 0.1 eV, and their lifetimes, which would smooth peaks and dips, are left out.", "A reflectance is a flat surface's at normal incidence, and the colour is that of its mirror reflection in daylight. They and ε are means over polarisations. The film is free-standing and has that mean ε, and the sunlight is AM1.5G. The sphere is far smaller than the wavelength, and a value for a range is a mean over photon energy. The dip is the lowest clear local minimum from 390 to 750 nm, and its place is only rough.", "r²SCAN puts the filled d bands of Ag too high, so any transitions from them begin too low, in a true metal by some tenths of an eV.", "The lowest plasmon is taken as the first energy at which ε₁ rises through zero with an ε₂ under 2, or under 5 if that zero is sharp. The strongest peak of energy loss can lie far higher. Over 8 eV ε₁ often grazes zero, so the plasmon can be many eV wide, and another zero could have counted. Its energy hasn't been tested against measurement."], "values": {"unscreened_plasma_energy_of_free_electrons_eV": 4.08, "least_unscreened_plasma_energy_over_polarisations_eV": 2.1, "polarisation_of_plasmon_and_onset": "across c", "lowest_plasmon_eV": 12.63, "interband_onset_eV": null, "reflectance_percent": {"450 nm": 48, "550 nm": 47, "633 nm": 45, "650 nm": 46}, "permittivity_at_633_nm": {"ε1": 4.1, "ε2": 15}, "dip_in_reflectance": {"wavelength_nm": 630, "reflectance_percent": 45}, "interband_ε2": {"0.5 eV": 54, "0.75 eV": 29, "1 eV": 18, "1.25 eV": 13, "1.5 eV": 12, "2 eV": 15, "3 eV": 13, "5 eV": 6.0}, "colour_CIELAB": {"L*": 74, "a*": -1, "b*": -1, "C*": 2}, "sunlight_absorbed_by_an_opaque_piece_percent": 44, "daylight_through_a_10_nm_film_percent": 28, "width_of_hyperbolic_range_eV": 0.17, "absorption_of_a_small_sphere_in_water_um2_per_um3": {"400 to 700 nm": 17, "700 to 1350 nm": 7.3}, "mean_interband_ε2_from_800_to_2500_nm": 22}, "structure": {"cell": {"a": 4.396, "c": 11.571}, "sites": [["Sr", "2g", 0, 0.5, 0.2579], ["Ag", "1a", 0, 0, 0], ["Ag", "2g", 0, 0.5, 0.6331], ["In", "1b", 0.5, 0.5, 0], ["Ge", "1c", 0.5, 0.5, 0.5], ["Ge", "1d", 0, 0, 0.5], ["Ge", "2g", 0, 0.5, 0.8554]], "relaxed_in": "r²SCAN", "starting_structure": "a calculated one from the Alexandria database"}, "ground_state": {"method": "r²SCAN", "program": "dft", "energy_above_hull_meV_per_atom": 55, "magnetic_order": "none"}, "notes_on_the_results": {"notes": ["The free electrons' plasma energy is 4.08 eV (4.8 across c and 2.1 along c). The plasmon is given for light polarised across c, where the crystal conducts best. That polarisation's ε₁ first rises through zero at 1.92 eV, but with an ε₂ of 10 that is too damped to count as a plasmon. The lowest zero that is sharp, or has little loss, is the plasmon at 12.63 eV.", "Up to 8 eV, the mean ε₂ of the transitions between bands has a local peak of 16 at 2.3 eV. For light polarised across c, the ε₂ of the transitions between bands is already over 1 at 0.3 eV, the lowest energy that is looked at, so no onset is given. A clear window, in which it stays under 1 just above the plasmon, is looked for only where the plasmon lies under 5 eV.", "At 633 nm, by axis, ε is 0.58 + 10i across c and 11 + 25i along c. Depending on the polarisation, it reflects 42% across c and 53% along c, a contrast of 11 points.", "The absorption of a small sphere of it in water has no strong, clear peak between 0.5 and 5 eV, but rises to 90 μm² per μm³ by 5 eV. The sphere's plasmon needs ε₁ near −3.5 and a small ε₂.", "From 1.21 eV to 1.38 eV the crystal is hyperbolic: ε₁ is negative for one polarisation and positive for another, and in both larger in size than ε₂. The loss matters least at 1.28 eV, where ε is −17 + 14i across c and 12 + 8.9i along c. Its lower end is set by the positive ε₁, and just beyond it ε is 8.4 + 8.7i along c. Its upper end is set by the negative ε₁, and just beyond it ε is −12 + 12i across c."]}, "run_times": {"this_property": ["r²SCAN single point with independent-particle optics (10 atoms, 256 k-points, 128-point k-mesh for the optics, 148 bands, k·p interpolation between the k-points): 89 s on 4 vCPUs (AMD EPYC)."]}}